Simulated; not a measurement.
{"formula": "BaSrMgTaO6", "space_group": "F-43m", "property": "magnetocrystalline anisotropy and orbital moments", "method": {"name": "r²SCAN with spin–orbit coupling, by second variation with a local stand-in for r²SCAN's exchange–correlation kernel in the spins' response", "program": "dft", "known_error": "On 20 ferromagnetic metals in our tests, given their measured structures and orders, it had the measured easy direction for 15 and the anisotropy constant within a factor of two for 10, but another order can reverse its sign."}, "notes": ["These values belong to the calculated collinear order, which may well not be the real one, and another order would have others.", "The finest k-mesh has 343 points, with 83 empty bands and a smearing of 0.1 eV.", "By its cubic symmetry the crystal has no anisotropy of second order.", "The remaining notes are on the crystal's structure and ground state.", "r²SCAN can give a metal moments that are too large, or that the real one lacks, and can choose the wrong order."], "caution": "The crystal's structure or ground state is in some doubt; see the notes after the results.", "values": {"anisotropy_constant_MJ_per_m3": null}, "structure": {"cell": {"a": 8.107}, "sites": [["Ba", "4a", 0, 0, 0], ["Sr", "4b", 0.5, 0.5, 0.5], ["Mg", "4c", 0.25, 0.25, 0.25], ["Ta", "4d", 0.75, 0.75, 0.75], ["O", "24g", 0.5056, 0.25, 0.25]], "relaxed_in": "r²SCAN", "starting_structure": "a calculated one from the Alexandria database"}, "ground_state": {"method": "r²SCAN", "program": "dft", "energy_above_hull_meV_per_atom": 89, "magnetic_order": "ferromagnetic"}, "notes_on_the_results": {"notes": ["None of the figures below is given as a value, since it is an oxide or a halide that comes out as a metal, which is often false and then spoils the anisotropy.", "Spin–orbit coupling is added to the collinear state by second variation. In r²SCAN the spin moments within atomic spheres are O 0.17 μB. The net spin moment gives μ₀M = 0.09 T.", "Orbital moments within atomic spheres, in second variation, with the spins along a, and positive where parallel to the atom's spin: Ta −0.003; O 0.003 μB.", "The remaining notes are on the crystal's structure and ground state.", "The crystal's carriers and moments are those of holes in its anions' p bands. A functional without exact exchange spreads such holes too far, and so can a hybrid on the same symmetric structure. A real crystal would probably trap them, on single anions or in bonds between two, and not be a magnetic metal."]}, "run_times": {"this_property": ["r²SCAN single point with force-theorem magnetic anisotropy (10 atoms, 7×7×7 k-mesh, spin-polarised): 72 s on 4 vCPUs (Intel Xeon)."]}}